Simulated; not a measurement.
{"formula": "K2Ge(IO3)6", "space_group": "R-3", "property": "point defect", "of": {"defect": "Ba on K's site"}, "method": {"name": "HSE06 supercell at one k-point, with the atoms held where r²SCAN left them after a search in PBEsol, and corrected for its size", "program": "VASP 6.6.1, with our DFT code for the band gap and the permittivities, and pydefect 0.10.1 for the correction"}, "notes": ["Charges from +1 to −1 were calculated, in a supercell of 54 atoms whose images lie 10.0 Å apart. There, at one mean-value k-point, away from Γ, VASP relaxed twelve defect structures with PBEsol, and then, with r²SCAN, the best at each charge that the defect held. A relaxation stops, often at its first step in the second functional, once it is predicted to gain under 4 meV more in the first or 8 meV in the second, and that gain is counted. One that runs out of steps may have up to 50 meV left. The size correction (after Kumagai and Oba) uses a static permittivity of 11.4 to 13.1 by axis.", "This Ba has its usual valence at a charge of +1, so at −1 the last electrons may be trapped on the host's atoms beside it. Only the nearest neighbours are listed, so longer bonds may be left out.", "The remaining notes are on the crystal's structure and ground state.", "The gap in r²SCAN is typically 20 to 30% too narrow, by our tests."], "caution": "Some of these results are doubtful; see the notes after them.", "values": {"host_band_gap_eV": 4.53, "stable_charges": null, "transition_levels": [{"charges": "+1/-1", "above_valence_band_eV": null, "below_conduction_band_eV": null}]}, "structure": {"cell": {"a": 11.167, "c": 11.394}, "sites": [["K", "6c", 0, 0, 0.3244], ["Ge", "3a", 0, 0, 0], ["I", "18f", 0.0208, 0.4104, 0.7742], ["O", "18f", 0.0532, 0.5716, 0.3611], ["O", "18f", 0.0641, 0.5362, 0.1205], ["O", "18f", 0.0794, 0.1556, 0.1013]], "relaxed_in": "r²SCAN", "starting_structure": "a measured one from the Crystallography Open Database"}, "ground_state": {"method": "r²SCAN", "program": "our DFT code", "energy_above_hull_meV_per_atom": 0, "magnetic_order": "none"}, "notes_on_the_results": {"notes": ["VASP then ran HSE06 on four of the defect's structures and on the perfect cell, with the atoms held. Those are the states that were stable in r²SCAN or might become so, and the hybrid hasn't tested any other charge. The valence-band top is the perfect cell's highest level, moved by r²SCAN's step from its k-point to the true top, and the gap of 4.5 eV is HSE06's by our DFT code. These values leave out spin–orbit coupling, which narrows the ground state's gap by 0.05 eV.", "The study in r²SCAN has these doubts. At a charge of −1, but for the move of the conduction-band bottom to HSE06's, electrons are bound hardly more deeply than in the perfect crystal, if at all, and may lie on the host. So that charge isn't counted. Whether a charge more negative than +1 is stable isn't known, since that turns on an energy that this method can't give. The hybrid ran only on its structures, so a level beside a charge of −1 isn't settled here either.", "As the Fermi level rises through the gap, the defect's charge seems to go from +1 to −1. (+1/−1) isn't settled, and came out 3.22 eV above the valence-band top and 1.31 eV below the conduction-band bottom. It takes more than one electron at once (negative U), and there the charge 0 lies 0.70 eV higher.", "Counting from the valence-band top, the study from r²SCAN's energies, in the same gap, has (+1/−1) at 3.21 eV. Not all of that study's levels are settled.", "At a charge of +1, it has 9 O at 2.73 to 2.98 Å, where K had 9 O at 2.76 to 2.99 Å. At a charge of −1, it has 10 O at 2.67 to 3.17 Å, where K had 9 O at 2.76 to 2.99 Å, and one O atom has moved 1.2 Å off its site.", "HSE06 often makes so wide a gap too narrow, by a few tenths of an eV or, in the widest, by over 2 eV, so levels may lie further from one edge or both than is given, and one just inside the true gap may be missed."], "on_the_method": {"known_error": "Twenty donors' levels were 0.13 eV from measured ones on average, but the eight deeper than 0.1 eV were 0.3 off and the worst 1.2."}}, "run_times": {"this_property": ["Our DFT code, HSE06 single point with band energies (27 atoms, 3×3×3 k-mesh, bands at 2 k-points): 2.0 min on 16 vCPUs (Intel Xeon).", "Our DFT code, r²SCAN single point with band energies (27 atoms, 54 k-points, bands at 4 k-points): 11 s on 16 vCPUs (Intel Xeon).", "Our DFT code, r²SCAN DFPT Γ-point phonons, permittivity and Born charges with their ground state (27 atoms, 3×3×3 k-mesh, further k-points of its own for the field's response): 81 s on 16 vCPUs (Intel Xeon).", "pydefect, finite-size charge corrections, 20 runs: 1 to 3 s each on 4 vCPUs (AMD EPYC), summing to 42 s.", "Its runs, timed or not, include those on the perfect crystal, and the semilocal search for the defect's structures."]}}